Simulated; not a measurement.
{"layers_of": "OH", "formula": "HO", "series": "Only the coverage changes.", "face": "TiN(100)", "about": "Part of a network of reactions for the thermal atomic layer deposition of TiN on itself. The slab was cut from the crystal at rev-vdW-DF2's lattice (a = 4.230 Å), and is 6.4 Å thick, with its lowest 50% of atoms held and N and Ti outermost. In rev-vdW-DF2 it had the lowest surface energy of 6 endings with the film's own formula, of 6 low-index faces that aren't polar, each in its smallest cell. In rev-vdW-DF2's tests of this slab with Cl, CO and an adatom, a finer k-mesh than the energies' moved an energy of adsorption by up to 0.03 eV (1.4%), a wider cell (where the site was the same) by 0.010 eV (0.5%), and more held layers by 0.12 eV (6.2%), where the percentages are of those energies' mean size. Its low work function can bring the program's warning of density in the vacuum, but 7.5 Å more vacuum moved the energies of NH₃, NH₂ and Br by under 0.001 eV (0.1% of their binding). Vibrations are taken on a rigid slab, so by the reduced mass the stretch of a bond to one of its N, other than H's, can be a quarter or more too low.", "method": "Plane-wave PAW DFT in our DFT code. rev-vdW-DF2 made the structures and vibrations, from starts that learned potentials proposed, and r²SCAN+rVV10, optB88-vdW and RPBE are single points on those structures. optB88-vdW is close kin to rev-vdW-DF2, so their agreement shows little. RPBE has no dispersion, so it binds large fragments too weakly, to the slab and to each other. A star marks what is adsorbed. Energies are electronic, with no zero-point energy unless they say so. PET-MAD ran with D3 dispersion. The slab is Ti48N48, with its lowest 48 atoms held, in a cell of 1.07 nm² by 22.5 Å, with a dipole correction. Its k-mesh is 2×2 shifted for structures and 3×3 for energies, which are extrapolated from a Gaussian smearing of 0.2 eV. Each energy had a search for lower electronic states. rev-vdW-DF2's also tested for a magnet, and the other methods have spin only where it found one. Each layer is the lowest that was found with every copy whole and touching the slab, and with no atom of the slab over about 1.8 Å from its site. It has to repeat with the cell, so an order that doesn't fit is missed. Copies may not come within bonding distance, of about 1.25 single bonds, except by metal, Si or B atoms, or as bare P. Nothing here tests a layer against breaking up, or against a compound of the film.", "known_errors": ["Against 9 binding energies of H, O and small molecules on Ru, Rh and Ir, derived from measurements, the mean absolute error was 0.33 eV (29% of the mean size) in rev-vdW-DF2, 0.49 (43%) in r²SCAN+rVV10, 0.33 (29%) in optB88-vdW and 0.29 (25%) in RPBE. In rev-vdW-DF2, all of them were too strong. RPBE's error is mostly that of NH₃ and two alkanes, which it binds too weakly or not at all. In rev-vdW-DF2, 7 differences between them of over 0.2 eV (0.61 on average) were 25% off, and 100% had the right sign. So rev-vdW-DF2 missed our pass mark (0.2 eV and 25%, with differences under 50% off and 85% right in sign). Trends between faces are barely tested. No measured case had a halogen, a precursor or a large ligand, or was on Mo or a compound.", "Against the 7 densest layers seen in vacuum on Ru and Rh, the mean absolute error was 0.10 of a layer (17% of the mean size) in rev-vdW-DF2, 0.14 (23%) in r²SCAN+rVV10, 0.10 (17%) in optB88-vdW and 0.08 (14%) in RPBE. Ours end where one more molecule binds by under 30 kT, partly at assumed temperatures, and Cl's and Br's were 56% and 31% too dense in rev-vdW-DF2, though slow sticking may limit the measured ones. Against 2 measured falls of binding with coverage on Ru, the mean absolute error was 0.18 eV (41% of the mean size) in rev-vdW-DF2, 0.15 (34%) in r²SCAN+rVV10, 0.18 (40%) in optB88-vdW and 0.07 (16%) in RPBE. So rev-vdW-DF2 met our pass mark (20% in the layers, and 0.2 eV and 50% in the falls). No measured case was of a large ligand, or on Mo or a compound.", "For 42 random fragments and faces, a search twice as long from another seed differed by 0.010 eV a copy on average over 216 counts (4% of their mean change with coverage), and 0.24 at worst, where no atom of the slab had moved by over 0.8 Å. Where one had, it was 0.037 eV a copy on average over 69 counts (11% of their mean change with coverage), and 0.23 at worst.", "In 54 random cases with no spin in the narrower cells, VASP's r²SCAN+rVV10 gave the changes in a copy's mean energy with coverage within 0.011 eV of this program's on average (2.4% of their mean size), and 0.05 eV at worst."], "search": "At each count the learned potential PET-MAD began 80 to 96 relaxations, of ordered and random arrangements and of changes to the lowest. Another learned potential also ranked the lowest, with short anneals. DFT relaxed up to 4 of each count, and a lower one may exist.", "reaction": "H2O(g) → OH* + 0.5 H2(g)", "how_to_read": "A further copy's energy is the mean for those added since the row before. Structures have z from the clean slab's highest atom. Distances between copies leave out H. Only the last listed copy vibrates, with everything else still, and it needn't be a typical one.", "clean_face_in_rev-vdW-DF2": {"sides_Å": [[10.78, 0.0], [-4.15, 9.96]], "repeats_of_its_smallest_cell": 12, "work_function_eV": 3.17, "highest_atoms_Å": "Ti 2.91 7.05 -2.17; Ti 5.40 5.39 -2.17; Ti 7.89 3.73 -2.17; Ti -1.24 6.22 -2.17; Ti 1.25 4.56 -2.17; Ti 3.74 2.90 -2.17; Ti 6.23 1.24 -2.17; Ti 4.57 9.54 -2.17; Ti -0.40 2.08 -2.17; Ti 2.08 0.42 -2.17; Ti 0.42 8.71 -2.17; Ti 7.06 7.88 -2.17; N 2.50 9.13 -2.15; N 4.99 7.47 -2.14; N 7.48 5.81 -2.15; N -1.65 8.30 -2.14; N 0.84 6.64 -2.14; N 3.33 4.98 -2.15; N 5.82 3.32 -2.14; N 8.31 1.66 -2.14; N -0.82 4.15 -2.15; N 1.67 2.49 -2.15; N 4.16 0.83 -2.15; N 0.01 0.00 -2.14; Ti 2.50 9.13 -0.15; Ti 4.99 7.47 -0.15; Ti 7.48 5.81 -0.15; Ti -1.65 8.30 -0.15; Ti 0.84 6.64 -0.15; Ti 3.33 4.98 -0.15; Ti 5.82 3.32 -0.15; Ti 8.31 1.66 -0.15; Ti -0.82 4.15 -0.15; Ti 1.67 2.49 -0.15; Ti 4.16 0.83 -0.15; Ti 0.01 0.00 -0.15; N 2.91 7.05 0.00; N 5.40 5.39 0.00; N 7.89 3.73 0.00; N -1.23 6.22 0.00; N 1.25 4.56 0.00; N 3.74 2.90 0.00; N 6.23 1.24 0.00; N 4.57 9.54 0.00; N -0.41 2.07 0.00; N 2.08 0.41 0.00; N 0.42 8.71 0.00; N 7.06 7.88 0.00"}, "layers": [{"copies": 1, "per_nm²": 0.9, "each_further_copy_eV": {"rev-vdW-DF2": -0.93, "r²SCAN+rVV10": -1.13, "optB88-vdW": -1.06, "RPBE": -0.67, "range": "0.46 eV, 49% of their mean size (0.20 eV without RPBE)", "signs": "agree"}, "in_rev-vdW-DF2": {"copies_by_their_bonds": {"O to 1 Ti": 1}, "bonds_to_the_slab_Å": {"O–Ti": "1.87"}, "mean_bader_charge_e": -0.6, "work_function_eV": 3.42, "largest_move_of_a_slab_atom_Å": 0.34, "the_last_copy's_wavenumbers_cm-1": "141 159 187 462 534 3730", "structure_Å": "O 6.68 9.96 2.06; H 5.89 9.80 2.61"}}, {"copies": 4, "per_nm²": 3.7, "each_further_copy_eV": {"rev-vdW-DF2": -1.13, "r²SCAN+rVV10": -1.32, "optB88-vdW": -1.24, "RPBE": -0.74, "range": "0.58 eV, 52% of their mean size (0.19 eV without RPBE)", "signs": "agree"}, "mean_of_all_copies_eV": {"rev-vdW-DF2": -1.08, "r²SCAN+rVV10": -1.27, "optB88-vdW": -1.2, "RPBE": -0.73}, "in_rev-vdW-DF2": {"copies_by_their_bonds": {"O to 1 Ti": 4}, "bonds_to_the_slab_Å": {"O–Ti": "1.86"}, "to_the_nearest_other_copy_Å": "2.83", "mean_bader_charge_e": -0.55, "work_function_eV": 4.47, "largest_move_of_a_slab_atom_Å": 0.32, "the_last_copy's_wavenumbers_cm-1": "197 205 541 660 822 3343", "structure_Å": "O 1.66 2.37 2.02; H 1.05 1.66 2.33; O -4.02 9.95 2.02; H -3.31 9.34 2.33; O -1.64 8.41 2.02; H -1.03 9.12 2.33; O 4.04 0.83 2.02; H 3.33 1.45 2.33"}}, {"copies": 6, "per_nm²": 5.6, "each_further_copy_eV": {"rev-vdW-DF2": -1.03, "r²SCAN+rVV10": -1.21, "optB88-vdW": -1.15, "RPBE": -0.67, "range": "0.54 eV, 53% of their mean size (0.18 eV without RPBE)", "signs": "agree"}, "mean_of_all_copies_eV": {"rev-vdW-DF2": -1.06, "r²SCAN+rVV10": -1.25, "optB88-vdW": -1.18, "RPBE": -0.71}, "in_rev-vdW-DF2": {"copies_by_their_bonds": {"O to 1 Ti": 6}, "bonds_to_the_slab_Å": {"O–Ti": "1.81 to 1.90"}, "to_the_nearest_other_copy_Å": "2.82 to 2.88", "mean_bader_charge_e": -0.54, "work_function_eV": 4.8, "largest_move_of_a_slab_atom_Å": 0.37, "the_last_copy's_wavenumbers_cm-1": "163 179 557 599 689 3476", "structure_Å": "O 1.70 2.44 2.00; H 1.06 1.77 2.35; O -4.09 10.01 2.00; H -3.43 9.39 2.38; O -1.65 8.42 2.01; H -1.05 9.12 2.35; O 4.02 0.85 2.01; H 3.32 1.48 2.32; O 3.24 4.87 2.03; H 2.71 4.16 2.45; O 8.43 1.58 2.03; H 9.15 1.05 2.44"}}, {"copies": 8, "per_nm²": 7.5, "each_further_copy_eV": {"rev-vdW-DF2": -1.0, "r²SCAN+rVV10": -1.17, "optB88-vdW": -1.13, "RPBE": -0.63, "range": "0.54 eV, 55% of their mean size (0.17 eV without RPBE)", "signs": "agree"}, "mean_of_all_copies_eV": {"rev-vdW-DF2": -1.04, "r²SCAN+rVV10": -1.23, "optB88-vdW": -1.17, "RPBE": -0.69}, "in_rev-vdW-DF2": {"copies_by_their_bonds": {"O to 1 Ti": 8}, "bonds_to_the_slab_Å": {"O–Ti": "1.81 to 1.91"}, "to_the_nearest_other_copy_Å": "2.78 to 2.91", "mean_bader_charge_e": -0.52, "work_function_eV": 4.86, "largest_move_of_a_slab_atom_Å": 0.36, "the_last_copy's_wavenumbers_cm-1": "165 193 607 633 756 3318", "structure_Å": "O -0.87 4.17 1.99; H -1.64 4.66 2.38; O 1.56 2.55 2.02; H 0.82 3.03 2.46; O 4.28 0.84 2.00; H 3.47 0.65 2.51; O 2.45 9.14 1.99; H 1.68 9.63 2.38; O 4.87 7.53 2.02; H 4.14 8.01 2.46; O 7.59 5.82 2.00; H 6.79 5.63 2.51; O 5.72 3.21 2.01; H 5.19 2.45 2.36; O -1.74 8.19 2.01; H -2.27 7.43 2.36"}}, {"copies": 10, "per_nm²": 9.3, "each_further_copy_eV": {"rev-vdW-DF2": -0.96, "r²SCAN+rVV10": -1.15, "optB88-vdW": -1.09, "RPBE": -0.52, "range": "0.63 eV, 68% of their mean size (0.19 eV without RPBE)", "signs": "agree"}, "mean_of_all_copies_eV": {"rev-vdW-DF2": -1.03, "r²SCAN+rVV10": -1.22, "optB88-vdW": -1.15, "RPBE": -0.65}, "in_rev-vdW-DF2": {"copies_by_their_bonds": {"O to 1 Ti": 10}, "bonds_to_the_slab_Å": {"O–Ti": "1.80 to 1.89"}, "to_the_nearest_other_copy_Å": "2.78 to 2.89", "mean_bader_charge_e": -0.51, "work_function_eV": 4.97, "largest_move_of_a_slab_atom_Å": 0.36, "the_last_copy's_wavenumbers_cm-1": "175 196 615 623 700 3330", "structure_Å": "O 3.42 4.97 2.00; H 2.70 4.54 2.51; O 6.73 9.95 2.00; H 6.02 9.52 2.51; O -1.69 8.22 1.98; H -2.24 8.92 2.39; O 5.77 3.24 1.98; H 5.23 3.95 2.39; O 8.18 1.77 2.01; H 7.48 2.32 2.42; O 0.72 6.75 2.01; H 0.01 7.30 2.42; O 4.85 7.47 2.00; H 4.36 6.74 2.44; O 1.53 2.50 2.00; H 1.04 1.77 2.44; O 7.62 5.86 1.99; H 8.11 6.65 2.34; O 4.31 0.89 1.99; H 4.79 1.67 2.35"}}, {"copies": 12, "per_nm²": 11.2, "each_further_copy_eV": {"rev-vdW-DF2": -0.86, "r²SCAN+rVV10": -1.06, "optB88-vdW": -1.0, "RPBE": -0.37, "range": "0.69 eV, 84% of their mean size (0.20 eV without RPBE)", "signs": "agree"}, "mean_of_all_copies_eV": {"rev-vdW-DF2": -1.0, "r²SCAN+rVV10": -1.19, "optB88-vdW": -1.13, "RPBE": -0.61}, "in_rev-vdW-DF2": {"copies_by_their_bonds": {"O to 1 Ti": 12}, "bonds_to_the_slab_Å": {"O–Ti": "1.79 to 1.87"}, "to_the_nearest_other_copy_Å": "2.75 to 2.94", "mean_bader_charge_e": -0.5, "work_function_eV": 4.95, "largest_move_of_a_slab_atom_Å": 0.36, "the_last_copy's_wavenumbers_cm-1": "177 201 471 585 658 3487", "structure_Å": "O 5.81 3.55 2.00; H 6.41 4.25 2.37; O 8.31 1.70 1.97; H 7.85 0.96 2.43; O 4.86 7.57 1.98; H 4.17 8.07 2.47; O 2.52 9.26 2.00; H 1.70 9.58 2.43; O 4.17 0.85 1.98; H 3.48 1.34 2.49; O 7.44 5.80 1.97; H 7.80 6.56 2.47; O 0.86 6.62 1.98; H 1.57 6.15 2.46; O 0.13 0.09 1.98; H 0.68 0.82 2.35; O -0.82 3.95 2.00; H -1.41 3.26 2.39; O 1.64 2.38 1.99; H 1.09 3.08 2.41; O -1.54 8.10 2.00; H -0.75 7.66 2.39; O 3.28 4.96 1.98; H 4.04 4.52 2.43"}}, {"copies": 13, "per_nm²": 12.1, "each_further_copy_eV": {"rev-vdW-DF2": 0.81, "r²SCAN+rVV10": 0.66, "optB88-vdW": 0.69, "RPBE": 1.43, "range": "0.77 eV, 86% of their mean size (0.15 eV without RPBE)", "signs": "agree"}, "mean_of_all_copies_eV": {"rev-vdW-DF2": -0.86, "r²SCAN+rVV10": -1.05, "optB88-vdW": -0.99, "RPBE": -0.45}, "in_rev-vdW-DF2": {"copies_by_their_bonds": {"O to 1 Ti": 11, "O to 2 Ti": 2}, "bonds_to_the_slab_Å": {"O–Ti": "1.81 to 2.12"}, "to_the_nearest_other_copy_Å": "2.40 to 2.95", "mean_bader_charge_e": -0.5, "work_function_eV": 5.12, "largest_move_of_a_slab_atom_Å": 0.7, "the_last_copy_is_bonded": "O to 1 Ti", "the_last_copy's_wavenumbers_cm-1": "177 182 403 590 656 3549", "structure_Å": "O 4.30 4.14 1.80; H 4.62 4.66 2.57; O 2.28 5.68 1.83; H 2.72 6.36 2.39; O 10.79 -0.01 1.96; H 10.09 0.53 2.39; O -1.84 8.43 1.94; H -2.57 8.93 2.38; O 6.48 3.23 2.25; H 7.29 2.64 2.32; O 0.24 6.92 2.23; H -0.55 7.50 2.36; O 2.46 9.23 1.98; H 1.64 9.53 2.43; O 4.99 7.27 1.98; H 5.84 6.88 2.33; O 7.36 5.78 1.98; H 7.20 4.88 2.38; O 8.36 1.43 1.97; H 7.82 0.64 2.24; O 1.67 2.56 1.96; H 1.01 3.13 2.41; O -0.68 4.23 2.00; H -0.50 5.09 2.44; O 4.15 0.95 1.97; H 3.53 1.52 2.47"}}], "denser_layers": "With 14 copies PET-MAD's relaxations left no such layer: two copies came within bonding distance (64 starts). DFT didn't try that count. So the last row is where the search ended, and a real layer may saturate before or after it.", "whether_the_methods_agree_on_further_copies": {"margin_eV": 0.05, "on_each_member's_sign": {"agree": 7, "disagree": 0}, "on_each_pair's_order": {"agree": 16, "disagree": 0, "too_close_to_tell": 5}}, "run_times": ["a search for a fragment's layers with the learned potential PET-MAD (124 atoms): 2,420 s on 16 vCPUs (AMD EPYC).", "anneals by molecular dynamics, and relaxations with a learned potential, and not DFT, 7 runs (98 to 122 atoms): 101 to 134 s each on one shared H100.", "relaxations with a learned potential, and not DFT, 7 runs (98 to 122 atoms): 1 to 3 s each on one shared H100.", "rev-vdW-DF2 relaxation of a slab in our DFT code, 27 runs (96 to 122 atoms): 46 to 255 s each on 16 vCPUs (AMD EPYC, Intel Xeon).", "rev-vdW-DF2 single point on a slab in our DFT code, with a search for lower electronic states, 9 runs (96 to 122 atoms): 50 to 647 s each on 16 vCPUs (AMD EPYC, Intel Xeon).", "r²SCAN+rVV10 single point on a slab in our DFT code, with a search for lower electronic states, 8 runs (96 to 122 atoms): 117 to 775 s each on 16 vCPUs (AMD EPYC, Intel Xeon).", "optB88-vdW single point on a slab in our DFT code, with a search for lower electronic states, 8 runs (96 to 122 atoms): 46 to 110 s each on 16 vCPUs (AMD EPYC, Intel Xeon).", "RPBE single point on a slab in our DFT code, with a search for lower electronic states, 8 runs (96 to 122 atoms): 36 to 162 s each on 16 vCPUs (AMD EPYC, Intel Xeon).", "rev-vdW-DF2 force constants of an adsorbate by finite differences in our DFT code, 7 runs (98 to 122 atoms): 147 to 377 s each on 16 vCPUs (AMD EPYC, Intel Xeon)."]}